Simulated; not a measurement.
{"series": "Crystals in Pnma with 4 Pt, 4 Sr and 4 X in the primitive cell: Hall coefficients", "what_changes": "the element X, and at times its site or the structure's type", "about": "These values are gathered from the members' own records, and the series may have further members that aren't given here. A pair of members is compared in the methods that have both. The methods disagree on it if two put it in opposite orders, each by more than any stated margin, and it's otherwise too close to tell if one is within that margin. Signs are counted likewise. A percentage is null where the mean size is within the margin. Agreement between methods doesn't show that they're right.", "quantities": [{"quantity": "the mean weak-field Hall coefficient at 295 K, for equal mean free paths, in 1e-10 m³/C", "methods_and_checks": ["Plane-wave PAW DFT, on perfect crystals at zero pressure, some of which may really be disordered, or stable only at another pressure or temperature. The main method is r²SCAN. Every method takes the main one's 0 K lattice. The transport is semiclassical, and the scattering isn't calculated: all states are assumed to have equal paths. The mean is a third of the Hall tensor's trace, and is negative for electrons. Our Hall coefficients missed their lab check, which was fixed beforehand for equal paths. In 15 nonmagnetic compounds at room temperature, two of them silicides and none an aluminide, the main method's differed from the measured ones by a median 59%, with one sign wrong, and 5 of 14 elements' signs were wrong too. For equal times the compounds' differed by 57%, with no sign wrong. With the phonons' own scattering they differed by 39%, with no sign wrong, in the 14 that gave a value. Most of the measurements are of films or were read off figures, and three doubtful ones were left out. Other studies of three of our worst misses, which we looked for only afterwards, differ from those used by up to tenfold and lie nearer to ours, so these figures may overstate our errors up to twofold."], "members": [{"member": "SrMgPt (Pnma)", "note": "The mean Hall coefficient's sign depends on the scattering: r²SCAN's for equal paths is the opposite of that for equal times, and so may be wrong. In r²SCAN its bands' parts of the mean Hall coefficient for equal paths nearly cancel, so unequal scattering could change even its sign.", "r²SCAN": -1.45, "PBEsol": -1.66, "LAK": -1.39, "HSE06": -1.28, "r²SCAN with spin–orbit coupling": -0.094}, {"member": "SrPtIn (Pnma)", "note": "In HSE06 the program warned of a possible lower state, with a gap or unpaired spins, though true metals can get that warning too. None was searched for. In r²SCAN its bands' parts of the mean Hall coefficient for equal paths nearly cancel, so unequal scattering could change even its sign. In r²SCAN its ρλ differs 2.2-fold between directions, so a polycrystal's Hall coefficient can lie far from this mean.", "r²SCAN": 0.623, "PBEsol": 0.574, "LAK": 0.494, "HSE06": 0.431, "r²SCAN with spin–orbit coupling": 0.973}, {"member": "SrPtSn (Pnma)", "note": "The mean Hall coefficient's sign depends on the scattering: r²SCAN's for equal paths is the opposite of that for equal times, and so may be wrong. In r²SCAN its bands' parts of the mean Hall coefficient for equal paths nearly cancel, so unequal scattering could change even its sign.", "r²SCAN": -0.1, "PBEsol": -0.201, "LAK": -0.175, "HSE06": -0.42, "r²SCAN with spin–orbit coupling": -0.443}], "agreement": {"margin": 0.05, "all methods": {"on_each_member's_sign": {"agree": 3, "disagree": 0}, "on_each_pair's_order": {"agree": 2, "disagree": 1}}, "PBEsol against r²SCAN": {"on_each_member's_sign": {"agree": 3, "disagree": 0}, "on_each_pair's_order": {"agree": 3, "disagree": 0}, "mean_difference": -0.12, "mean_absolute_difference_as_percent_of_the_mean_size": 16.6, "mean_absolute_difference_in_changes_between_members_as_percent_of_their_mean_size": 7.8}, "LAK against r²SCAN": {"on_each_member's_sign": {"agree": 3, "disagree": 0}, "on_each_pair's_order": {"agree": 3, "disagree": 0}, "mean_difference": -0.048, "mean_absolute_difference_as_percent_of_the_mean_size": 12.1, "mean_absolute_difference_in_changes_between_members_as_percent_of_their_mean_size": 9.1}, "HSE06 against r²SCAN": {"on_each_member's_sign": {"agree": 3, "disagree": 0}, "on_each_pair's_order": {"agree": 3, "disagree": 0}, "mean_difference": -0.114, "mean_absolute_difference_as_percent_of_the_mean_size": 31.4, "mean_absolute_difference_in_changes_between_members_as_percent_of_their_mean_size": 23.6}, "r²SCAN with spin–orbit coupling against r²SCAN": {"on_each_member's_sign": {"agree": 3, "disagree": 0}, "on_each_pair's_order": {"agree": 2, "disagree": 1}, "mean_difference": 0.454, "mean_absolute_difference_as_percent_of_the_mean_size": 94.3, "mean_absolute_difference_in_changes_between_members_as_percent_of_their_mean_size": 82.0}}}, {"quantity": "the mean weak-field Hall coefficient at 295 K, for equal relaxation times, in 1e-10 m³/C", "methods_and_checks": ["Plane-wave PAW DFT, on perfect crystals at zero pressure, some of which may really be disordered, or stable only at another pressure or temperature. The main method is r²SCAN. Every method takes the main one's 0 K lattice. The transport is semiclassical, and the scattering isn't calculated: all states are assumed to have equal times. The mean is a third of the Hall tensor's trace, and is negative for electrons. Our Hall coefficients missed their lab check, which was fixed beforehand for equal paths. In 15 nonmagnetic compounds at room temperature, two of them silicides and none an aluminide, the main method's differed from the measured ones by a median 59%, with one sign wrong, and 5 of 14 elements' signs were wrong too. For equal times the compounds' differed by 57%, with no sign wrong. With the phonons' own scattering they differed by 39%, with no sign wrong, in the 14 that gave a value. Most of the measurements are of films or were read off figures, and three doubtful ones were left out. Other studies of three of our worst misses, which we looked for only afterwards, differ from those used by up to tenfold and lie nearer to ours, so these figures may overstate our errors up to twofold."], "members": [{"member": "SrMgPt (Pnma)", "note": "The mean Hall coefficient's sign depends on the scattering: r²SCAN's for equal paths is the opposite of that for equal times, and so may be wrong. In r²SCAN its bands' parts of the mean Hall coefficient for equal paths nearly cancel, so unequal scattering could change even its sign.", "r²SCAN": 1.31, "PBEsol": 1.04, "LAK": 1.28, "HSE06": 0.619, "r²SCAN with spin–orbit coupling": 3.12}, {"member": "SrPtIn (Pnma)", "note": "In HSE06 the program warned of a possible lower state, with a gap or unpaired spins, though true metals can get that warning too. None was searched for. In r²SCAN its bands' parts of the mean Hall coefficient for equal paths nearly cancel, so unequal scattering could change even its sign. In r²SCAN its ρλ differs 2.2-fold between directions, so a polycrystal's Hall coefficient can lie far from this mean.", "r²SCAN": 2.58, "PBEsol": 2.6, "LAK": 2.72, "HSE06": 2.37, "r²SCAN with spin–orbit coupling": 2.19}, {"member": "SrPtSn (Pnma)", "note": "The mean Hall coefficient's sign depends on the scattering: r²SCAN's for equal paths is the opposite of that for equal times, and so may be wrong. In r²SCAN its bands' parts of the mean Hall coefficient for equal paths nearly cancel, so unequal scattering could change even its sign.", "r²SCAN": 2.31, "PBEsol": 1.99, "LAK": 2.62, "HSE06": 1.91, "r²SCAN with spin–orbit coupling": 2.13}], "agreement": {"margin": 0.05, "all methods": {"on_each_member's_sign": {"agree": 3, "disagree": 0}, "on_each_pair's_order": {"agree": 1, "disagree": 2}}, "PBEsol against r²SCAN": {"on_each_member's_sign": {"agree": 3, "disagree": 0}, "on_each_pair's_order": {"agree": 3, "disagree": 0}, "mean_difference": -0.19, "mean_absolute_difference_as_percent_of_the_mean_size": 9.8, "mean_absolute_difference_in_changes_between_members_as_percent_of_their_mean_size": 26.8}, "LAK against r²SCAN": {"on_each_member's_sign": {"agree": 3, "disagree": 0}, "on_each_pair's_order": {"agree": 3, "disagree": 0}, "mean_difference": 0.14, "mean_absolute_difference_as_percent_of_the_mean_size": 7.7, "mean_absolute_difference_in_changes_between_members_as_percent_of_their_mean_size": 26.8}, "HSE06 against r²SCAN": {"on_each_member's_sign": {"agree": 3, "disagree": 0}, "on_each_pair's_order": {"agree": 3, "disagree": 0}, "mean_difference": -0.434, "mean_absolute_difference_as_percent_of_the_mean_size": 21.0, "mean_absolute_difference_in_changes_between_members_as_percent_of_their_mean_size": 37.9}, "r²SCAN with spin–orbit coupling against r²SCAN": {"on_each_member's_sign": {"agree": 3, "disagree": 0}, "on_each_pair's_order": {"agree": 1, "disagree": 2}, "mean_difference": 0.413, "mean_absolute_difference_as_percent_of_the_mean_size": 38.4, "mean_absolute_difference_in_changes_between_members_as_percent_of_their_mean_size": 173.2}}}, {"quantity": "the transverse magnetoresistance at 295 K, in 10 T and for a path of 10 nm, in %", "methods_and_checks": ["Plane-wave PAW DFT, on perfect crystals at zero pressure, some of which may really be disordered, or stable only at another pressure or temperature. The main method is r²SCAN. Every method takes the main one's 0 K lattice. The transport is semiclassical, and the scattering isn't calculated: all states are assumed to have equal paths. It's a mean over three axes at right angles, and has no lab check."], "members": [{"member": "SrMgPt (Pnma)", "r²SCAN": 2.3, "PBEsol": 2.3, "LAK": 2.3, "HSE06": 2.5, "r²SCAN with spin–orbit coupling": 3.3}, {"member": "SrPtIn (Pnma)", "note": "In HSE06 the program warned of a possible lower state, with a gap or unpaired spins, though true metals can get that warning too. None was searched for.", "r²SCAN": 2.7, "PBEsol": 2.8, "LAK": 2.7, "HSE06": 2.8, "r²SCAN with spin–orbit coupling": 2.4}, {"member": "SrPtSn (Pnma)", "r²SCAN": 2.1, "PBEsol": 2.2, "LAK": 2.1, "HSE06": 2.1, "r²SCAN with spin–orbit coupling": 2.1}], "agreement": {"margin": 0.01, "all methods": {"on_each_member's_sign": {"agree": 3, "disagree": 0}, "on_each_pair's_order": {"agree": 2, "disagree": 1}}, "PBEsol against r²SCAN": {"on_each_member's_sign": {"agree": 3, "disagree": 0}, "on_each_pair's_order": {"agree": 3, "disagree": 0}, "mean_difference": 0.0667, "mean_absolute_difference_as_percent_of_the_mean_size": 2.8, "mean_absolute_difference_in_changes_between_members_as_percent_of_their_mean_size": 16.7}, "LAK against r²SCAN": {"on_each_member's_sign": {"agree": 3, "disagree": 0}, "on_each_pair's_order": {"agree": 3, "disagree": 0}, "mean_difference": 0.0, "mean_absolute_difference_as_percent_of_the_mean_size": 0.0, "mean_absolute_difference_in_changes_between_members_as_percent_of_their_mean_size": 0.0}, "HSE06 against r²SCAN": {"on_each_member's_sign": {"agree": 3, "disagree": 0}, "on_each_pair's_order": {"agree": 3, "disagree": 0}, "mean_difference": 0.1, "mean_absolute_difference_as_percent_of_the_mean_size": 4.2, "mean_absolute_difference_in_changes_between_members_as_percent_of_their_mean_size": 33.3}, "r²SCAN with spin–orbit coupling against r²SCAN": {"on_each_member's_sign": {"agree": 3, "disagree": 0}, "on_each_pair's_order": {"agree": 2, "disagree": 1}, "mean_difference": 0.233, "mean_absolute_difference_as_percent_of_the_mean_size": 18.3, "mean_absolute_difference_in_changes_between_members_as_percent_of_their_mean_size": 216.7}}}]}